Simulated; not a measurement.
{"formula": "Tl2Ca2USe6", "space_group": "C2/m", "property": "refractive index and optical absorption", "method": {"name": "r²SCAN with spin–orbit coupling, by independent particles, with the shift that would give HSE06's gap without the coupling, and without excitons, local fields or phonons", "program": "dft", "known_error": "In our tests it missed 15 measured gaps of compounds of Tl, Pb or Bi by 0.4 eV on average, mostly too low, and eight refractive indices were 4% too high."}, "notes": ["Each transition is smeared by 0.1 eV, which limits how well an onset is placed.", "The remaining notes are on the crystal's structure and ground state.", "Without spin–orbit coupling, a narrow gap in r²SCAN+rVV10 of a compound of Sb, Te, Hg or Tl can be too wide as well as too narrow.", "With spin–orbit coupling a gap in r²SCAN+rVV10 is usually too narrow, so it needn't be nearer the real one than the gap without."], "caution": "Some of these results are doubtful; see the notes after them.", "structure": {"cell": {"a": 7.194, "b": 12.397, "c": 7.924, "beta": 108.33}, "sites": [["Tl", "4g", 0, 0.1719, 0], ["Ca", "4h", 0, 0.3329, 0.5], ["U", "2c", 0, 0, 0.5], ["Se", "4i", 0.2333, 0, 0.2902], ["Se", "8j", 0.2255, 0.1529, 0.7073]], "relaxed_in": "r²SCAN+rVV10", "starting_structure": "a calculated one from the Alexandria database"}, "values": {"refractive_index_at_long_wavelengths": 2.6, "electronic_permittivity": 6.75, "refractive_index_at_589_nm": 3.01, "refractive_index_at_589_nm_by_polarisation": {"along a": 2.8, "perpendicular to the ab plane": 3.09, "along b": 3.14}, "birefringence_at_long_wavelengths": 0.17, "birefringence_at_589_nm": 0.346, "abbe_number": null, "onset_of_direct_absorption_at_1_per_μm_eV": 1.95, "onset_above_band_gap_eV": 0.21, "onset_of_direct_absorption_at_10_per_μm_eV": 2.48, "direct_absorption_at_589_nm_per_μm": 2.3, "efficiency_of_an_ideal_solar_cell_0.5_μm_thick_by_direct_absorption_percent": 21.0}, "ground_state": {"method": "r²SCAN+rVV10", "program": "dft", "energy_above_hull_meV_per_atom": 76, "magnetic_order": "none"}, "notes_on_the_results": {"notes": ["Every transition is moved up by 1.08 eV, which without the coupling would make the least direct gap 2.01 eV, as in HSE06. The coupling narrows r²SCAN's least direct gap by 0.16 eV, to 0.77 eV, which the shift makes 1.85 eV. It narrows r²SCAN's band gap by 0.14 eV, and the same change turns the 1.88 eV in HSE06 into 1.73 eV.", "The absorption at 589 nm is rough: near that height above the edge, a sum on this k-mesh without the coupling is up to 50% off the converged absorption. The absorption that is given below without the coupling is the converged one.", "Some polarisation reaches 1 per μm at 1.89 eV, and at 2.03 eV all of them do, a spread of 0.14 eV. The first polarisation lies at 49° from a and the last at 22° from a, 70° apart.", "Up to 9 eV, the mean ε₂, smoothed by 0.1 eV, has peaks of 6.1 at 3.4 eV and 9.0 at 5.4 eV.", "Light of 589 nm lies above the direct gap, so the index there is the real part of a complex one, which we haven't tested and which can change fast with the wavelength. The mean index rises by 0.3171 from 656 to 486 nm, for an Abbe number of 6.4, which doesn't count, since the crystal absorbs at or near those wavelengths.", "Sunlight (AM1.5G) offers 21.6 mA/cm² above the band gap of 1.73 eV, of which a film 500 nm thick on a mirror, with no reflection at its front, absorbs 16.0 by direct transitions. With only the radiative loss of a perfect absorber with that gap, a film's efficiency would be 21.0%. That is as uncertain as the absorption near the edge.", "Without the coupling, by the same functional and shift, absorption would reach 1 per μm at 2.33 eV, which is 0.45 eV above its band gap of 1.88 eV; the spread between polarisations would be 0.16 eV; at 589 nm the absorption would be 0.22 per μm and the index 2.91; a film's efficiency would be 13.8%.", "With an empty 5f shell, the real absorption can begin far under HSE06's gap. UO₃'s begins about 1 eV under it (Wei et al., Chem. Sci. 16, 6744, 2025), and uranyl salts absorb from 2.5 eV (Skrodzki et al., Sci. Rep. 8, 11629, 2018), though our HSE06 gives UO₂F₂ a gap of 5.0 eV. The shift exceeds the unshifted direct gap with the coupling, so the strength of the absorption near the edge is uncertain. r²SCAN misplaces the f levels of uranium, so the transitions from or to them are unreliable."]}, "run_times": {"this_property": ["r²SCAN single point, 2 runs (11 atoms): 14 s (30 k-points) and 31 s (135 k-points) on 4 vCPUs (Intel Xeon).", "r²SCAN single point with band energies, 2 runs (11 atoms, 84 k-points): 14 s (bands at 52 k-points) and 25 s (bands at 137 k-points) on 16 vCPUs (Intel Xeon).", "r²SCAN single point with band energies (11 atoms, 84 k-points, bands at 30 k-points): 33 s on 4 vCPUs (Intel Xeon).", "HSE06 single point with band energies (11 atoms, 48 k-points, bands at 7 k-points): 4.0 min on 16 vCPUs (Intel Xeon).", "r²SCAN+SOC single point with band energies (11 atoms, 48 k-points, with a search for the band edges over many further k-points): 40 s on 16 vCPUs (Intel Xeon).", "r²SCAN+SOC ground state and band symmetries (11 atoms, 4×4×4 k-mesh): 2.1 min on 16 vCPUs (Intel Xeon).", "r²SCAN+SOC single point with independent-particle optics (11 atoms, 100 k-points, 800-point k-mesh for the optics, 162 empty bands): 29 min on 32 vCPUs (Intel Xeon).", "r²SCAN single point with independent-particle optics (11 atoms, 100 k-points, 800-point k-mesh for the optics, 159 bands): 63 s on 16 vCPUs (Intel Xeon).", "r²SCAN single point with independent-particle optics (11 atoms, 100 k-points, 159 bands, k·p interpolation between the k-points): 2.7 min on 4 vCPUs (Intel Xeon).", "Together these used 18 vCPU-hours."]}}